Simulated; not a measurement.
{"formula": "Ag2Zn4Ga5", "space_group": "C2/m", "property": "relaxed structure and formation energy", "method": {"name": "r²SCAN", "program": "dft", "known_error": "On alloys and other crystals with few anions or none in our tests, it missed measured formation enthalpies by 0.05 eV per atom and volumes by 1.5% on average. Its competing phases and elements may have used any of our builds. Put on one zero, their energies agreed within 0.13 meV per atom in nine of ten, but about one magnetic run in fifty ended in another state."}, "notes": ["A learned potential took the relaxation's first steps, and DFT finished it. No distortion of lower symmetry was looked for, except any that an order of spins or orbitals brings, so the crystal may be unstable against one.", "The hull is built from a list of measured and predicted phases of these elements, in the same method. Most of those were relaxed by a learned potential and then loosely by DFT, which in a few left the potential's cell as it was.", "In our tests the cohesive energies of 22 transition metals missed by 0.4 eV per atom on average, and a compound carries its elements' errors in proportion.", "The states at the Fermi level are averaged over about 0.1 eV.", "A label such as Zn1 counts that element's sites, in the structure's order.", "The formation energy is relative to fcc Ag, hcp Zn and α-Ga.", "Our list of phases has no other structure of this formula, so none was compared."], "structure": {"cell": {"a": 16.628, "b": 4.78, "c": 4.87, "beta": 105.79}, "sites": [["Ag", "4i", 0.0877, 0, 0.6121], ["Zn", "4i", 0.1656, 0, 0.2022], ["Zn", "4i", 0.4766, 0, 0.2257], ["Ga", "2a", 0, 0, 0], ["Ga", "4i", 0.2566, 0, 0.833], ["Ga", "4i", 0.339, 0, 0.4417]], "relaxed_in": "r²SCAN", "before_relaxation": {"source": "a calculated one from the Alexandria database", "space_group": "C2/m", "cell": {"a": 16.898, "b": 4.869, "c": 4.928, "beta": 106.3}, "sites": [["Ag", "4i", 0.0877, 0, 0.6127], ["Zn", "4i", 0.1662, 0, 0.2032], ["Zn", "4i", 0.4754, 0, 0.2213], ["Ga", "2a", 0, 0, 0], ["Ga", "4i", 0.258, 0, 0.8346], ["Ga", "4i", 0.3395, 0, 0.4416]]}}, "values": {"formation_energy_eV_per_atom": 0.078, "energy_above_hull_meV_per_atom": 104, "cohesive_energy_eV_per_atom": 2.27, "band_gap_eV": 0.0, "states_at_fermi_level_per_eV_per_atom": 0.27, "unenhanced_sommerfeld_coefficient_mJ_per_K2_per_mol_of_atoms": 0.64, "density_g_per_cm3": 7.36, "volume_Å3_per_atom": 16.93, "magnetic_order": "none", "dimensions_of_bonding": 3, "is_polar": false, "nearest_neighbours_Å": {"Zn–Zn": 2.52, "Ga–Ga": 2.63, "Zn–Ga": 2.65, "Ag–Zn": 2.66}, "neighbours": {"Ag": "6 Zn (4 at 2.66 to 2.82 and 2 at 3.28 Å), 5 Ga at 2.68 to 2.94 Å and 1 Ag at 2.82 Å [distorted anticuboctahedron]", "Zn1": "8 Ga at 2.65 to 3.03 Å and 2 Ag at 2.66 and 2.81 Å", "Zn2": "2 Zn at 2.52 and 2.57 Å, 4 Ga (2 at 2.70, 1 at 2.77 and 1 at 3.05 Å) and 4 Ag (2 at 2.82 and 2 at 3.28 Å)", "Ga1": "6 Zn (2 at 2.66 and 4 at 2.70 Å) and 4 Ag (2 at 2.68 and 2 at 2.94 Å)", "Ga2": "6 Ga at 2.63 to 2.98 Å, 4 Zn (1 at 2.65, 2 at 2.75 and 1 at 3.03 Å) and 1 Ag at 2.72 Å", "Ga3": "4 Ga (1 at 2.63, 1 at 2.91 and 2 at 2.98 Å), 2 Ag at 2.73 Å and 5 Zn at 2.77 to 3.05 Å"}, "lowest_mixture_of_other_formulas": [{"formula": "AgZn2", "space_group": "Fd-3m", "share_of_atoms": 0.545, "formation_energy_eV_per_atom": -0.048, "structure_is_by_analogy": true}, {"formula": "Ga", "share_of_atoms": 0.455}], "energy_above_that_mixture_meV_per_atom": 104}, "notes_on_the_results": {"notes": ["No lower state came from starting with parallel spins."]}, "run_times": {"relaxation_and_ground_state": ["The learned potential PET-MAD, first guess at the structure, which DFT may not use (11 atoms): 13 s on 4 vCPUs (AMD EPYC).", "r²SCAN single point, 2 runs (11 atoms): 21 s (60 k-points, spin-polarised) and 24 s (200 k-points, light settings) on 4 vCPUs (Intel Xeon).", "r²SCAN single point, 3 runs (11 atoms): from 6 s to 10 s (both of those: 200 k-points, spin-polarised, light settings) on 16 vCPUs, summing to 24 s.", "r²SCAN relaxation, 2 runs (11 atoms): 31 s (480 k-points, 6 steps) and 36 s (243 k-points, 9 steps) on 16 vCPUs (Intel Xeon).", "r²SCAN single point with band energies (11 atoms, 243 k-points, bands at 338 k-points): 20 s on 16 vCPUs (Intel Xeon).", "Together these used 33 vCPU-minutes."]}}